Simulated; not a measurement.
{"formula": "SrPb3Se4", "space_group": "I4/mmm", "property": "orbital make-up of the electronic states", "method": {"name": "r²SCAN+rVV10, with Löwdin's projections of the states", "program": "our DFT code", "known_error": "In our tests on 61 crystals, our DFT code and VASP agreed within 0.05 eV on a centre and 1 point on a share nine times in ten, but another choice of orbitals often changes a share by 10 to 60% of itself, and typically moves a centre by 0.1 eV, or by 0.3 for an early metal's d and 0.7 for a metal's p."}, "notes": ["Our DFT code projects the states on free atoms' orbitals, made orthogonal by Löwdin's method, and our own script averages over energy, so counts and shares are approximate.", "A shell's centre is the mean energy of the middle 80% of its filled states, over all its element's atoms, and its marks are the means around their 10% and 90% points. Its count includes its share of the bonds, so a formally empty shell has one too.", "Energies are from the valence-band top, and states are counted down to −17 eV. A shell may have gaps between its marks, so its centre is a mean and needn't be a level. Weight in a distant band can pull a mark far out, and the centre too.", "The shares of the highest filled and the lowest empty state are means over any states that are degenerate with them. Those within 0.3 eV can differ, since a flatter band nearby can outweigh that state.", "The rest of the states lies in shells that aren't named, such as most elements' outer s, or in no orbital, as between the atoms. Most metals' empty p shells aren't projected on, so their neighbours' counts and shares take in part of that weight.", "The empty d shell of Sr is projected on for the shares, and not for the counts.", "The d shell of Sr is wide enough to take in part of the neighbours' states, so its weight in the filled states can be too high.", "These states are calculated without spin–orbit coupling, which would split Pb 6p and Se 4p, and could mix or swap the make-up of the band edges.", "The remaining notes are on the crystal's structure and ground state.", "The ground state's two gaps alone don't show whether spin–orbit coupling has inverted the bands.", "Without spin–orbit coupling, the gap in r²SCAN+rVV10 of a compound of Pb, Bi or Po can be far wider than the real one, as it is in PbTe and Bi₂Te₃.", "With spin–orbit coupling a gap in r²SCAN+rVV10 is usually too narrow, unless the bands are inverted, so it needn't be nearer the real one than the gap without."], "values": {"filled_shells": {"Pb 6s": {"electrons_per_atom": 1.9, "centre_eV": -7.45, "lower_mark_eV": -9.4, "upper_mark_eV": -1.7}, "Pb 6p": {"electrons_per_atom": 1.6, "centre_eV": null, "lower_mark_eV": null, "upper_mark_eV": -1.6}, "Se 4p": {"electrons_per_atom": 4.8, "centre_eV": -2.25, "lower_mark_eV": -4.6, "upper_mark_eV": -1.0}}, "shares_within_0.3_eV_of_the_valence_band_top_percent": {"Se 4p": 58, "Pb 6s": 27, "Sr 4d": 7, "Pb 6p": 6, "the rest": 2}, "shares_within_0.3_eV_of_the_conduction_band_bottom_percent": {"Pb 6p": 75, "Se 4p": 5, "Pb 6s": 1, "the rest": 19}, "shares_of_the_highest_filled_state_percent": {"Se 4p": 60, "Pb 6s": 31, "Sr 4d": 9, "the rest": 1}, "shares_of_the_lowest_empty_state_percent": {"Pb 6p": 78, "Se 4p": 1, "the rest": 21}}, "structure": {"cell": {"a": 6.166, "c": 12.347}, "sites": [["Sr", "2a", 0, 0, 0], ["Pb", "2b", 0, 0, 0.5], ["Pb", "4d", 0, 0.5, 0.25], ["Se", "4c", 0, 0.5, 0], ["Se", "4e", 0, 0, 0.2509]], "relaxed_in": "r²SCAN+rVV10", "starting_structure": "a guess, made by putting other elements into another crystal's structure, and relaxing or resizing it with learned potentials"}, "ground_state": {"method": "r²SCAN+rVV10", "program": "our DFT code", "energy_above_hull_meV_per_atom": 2, "magnetic_order": "none"}, "notes_on_the_results": {"notes": ["Part of Pb 6p lies far down, among the s bands, which pull its lower mark down to −11.9 eV, and can pull its centre too, which comes out at −3.80 eV, so neither is given as a value."]}, "run_times": {"this_property": ["Our DFT code, r²SCAN+rVV10 single point with density of states, 2 runs (8 atoms, 6×6×6 k-mesh, 10×10×10 k-mesh for the density of states): 14 to 19 s each on 16 vCPUs.", "Of these, the runs added for the analysis of the shells (methods run: r²SCAN+rVV10) used 5.1 vCPU-minutes.", "Of these, the runs added for the analysis of the band edges (methods run: r²SCAN+rVV10) used 3.7 vCPU-minutes.", "A calculation may also rest on runs that weren't added for it."]}}